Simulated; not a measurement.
{"film": "amorphous In–Ga–Zn oxide (In:Ga:Zn = 2:1:1)", "defect": "one added H", "method": "Plane-wave PAW DFT in VASP 6.6.1, with the potentials In_d, Ga_d_GW, Zn, O and H, at 450 eV, in a periodic amorphous cell of about 72 metal atoms, made self-consistent at the one k-point (¼, ¼, ¼). Each run begins with a rough one in PBEsol, which in a charged cell gives a BRMIX warning, as it starts from neutral atoms. Every run is a single point at a structure that r²SCAN relaxed in our DFT code, in a cell that a learned potential had quenched. A defect's structure is a minimum from a search about one site. It needn't be the lowest there, nor its charge the stable one. The cell has one defect for about 100 O, and a uniform background cancels any charge. Its O are matched to the perfect film's by the least movement, which also names any vacant site, and a distance from the defect is from the nearest of that site and its H. r²SCAN and LAK are meta-GGAs, and HSE06 is a screened hybrid. A shift is a core electron's binding energy, as XPS sees it, less its element's mean in the perfect cell. An initial-state shift has no hole, and is that of the depth of r²SCAN's 1s level, for the metals too. A shift with the hole comes from the cost in total energy of taking an electron from one atom's O 1s, In 3d, Ga 2p or Zn 2p shell and out of the cell, while the valence electrons relax, without spin, and the atoms and the other core electrons are held. That cost less the 1s level's depth is set against its mean over eight O, or two atoms of that metal, drawn at random from the perfect cell, and the difference is added to the initial-state shift. A defect's cell is aligned with the perfect one on the levels of the half of the atoms that lie furthest from the defect. The atoms described are any hydroxyl's O, the nearest metal to any H on metal and, where electrons are trapped, the nearby metal or pair of metals whose spheres gain most s electrons in r²SCAN. Beside an H, those must also match the metals that hold the electrons in our DFT code. If that leaves no O or no metal, the most changed one is added, which is that within 4 Å whose 1s level the defect moves most, up or down. In, Ga and Zn count as bonded to O within 2.65, 2.35 and 2.5 Å, and to H within 2.45, 2.2 and 2.25, and H to O within 1.3.", "film's_making": "The film is modelled by 8 cubic, periodic and stoichiometric cells of 171 atoms, with no surface and no hydrogen of their own. A learned potential cooled each from a melt, at 10 K/ps from 1,900 to 700 K, at no pressure. r²SCAN relaxed the cells to zero pressure, though a cube keeps a shear stress of about 1 GPa, and aged them: it put a vacancy (neutral, and +2) or a proton at each O, or a hydride beside each metal atom, relaxed, undid that and relaxed again, and kept any form that was over 0.04 eV lower with no O–O or metal–metal bond. A wider search can still find lower ones. A sputtered or ALD film isn't made so, and its structure may differ.", "known_errors": "An initial-state shift can have the wrong sign beside a defect: in our first 450 or so defects, r²SCAN's hole added 0.4 to 1.0 eV at a hydroxyl, and took 0.3 to 1.0 eV from a metal with trapped electrons, 0.2 ± 0.1 from a hydride's metal and 0.1 ± 0.2 from an O beside a vacancy. Beside a charged defect that was alone, with no free carriers, the shifts would be roughly 0.2 eV higher for each positive charge and lower for each negative one, which can be 100% of them, and that isn't added. The few drawn atoms leave the zero of the shifts with a hole unsure by about 0.04 eV, or 8% of a shift of 0.5 eV. In five defects' cells, a cutoff of 600 eV or four k-points moved r²SCAN's shifts by at most 0.01 eV, or 2% of their mean size. Between gases, such shifts were within about 5% of those of PySCF with all electrons, though each metal had only two or three gases. No larger cell was tried, and no second code has repeated a film.", "lab_check": "Against hydroxyls' measured O 1s shifts in eight crystalline hydroxides and oxyhydroxides, r²SCAN's were 14% (0.16 eV) off on average, mostly too small, which passes our bar of 25%. LAK's and HSE06's were 12% off. In amorphous InGaZnO₄, ZnGa₂O₄ and ZnAl₂O₄, seven separations of O 1s from a metal's line, less the same in that metal's own oxide, were 92% (0.23 eV) off in r²SCAN, which misses that bar, though the sources themselves scatter by 0.1 to 0.3 eV. The shifts of metal–metal bonds in GaSe and InSe had the right sign and were 33% too small, but are too few for a test. No shift at a vacancy or a hydride was checked.", "series": "XPS shifts: added H atoms in amorphous In–Ga–Zn oxide (In:Ga:Zn = 2:1:1)", "cell": {"name": "cell 7, site 160", "atoms_with_no_defect": "In36 Ga18 Zn18 O99", "side_Å": 13.11, "film's_density_g/cm³": 6.1}, "charge": "−1", "hydrogen_is": "a hydroxyl", "atoms_within_4_Å_of_the_defect_or_described_below,_by_their_numbers_in_this_cell,_xyz_in_Å": "H 171: 0.00 0.00 0.00; O 141: -0.50 0.82 0.16; O 113: 1.27 -1.59 -0.26; Ga 41: 0.32 2.19 -0.91; O 98: -1.70 -1.27 -1.31; Zn 65: -0.17 1.65 1.98; Ga 52: -0.29 -2.41 -0.91; Ga 46: 2.26 -0.19 -1.27; O 143: 2.49 0.49 0.58; In 19: -2.82 0.43 0.17; O 169: 1.55 1.40 -1.98; In 26: 2.24 -1.14 1.88; O 77: -1.05 1.59 -2.60; O 160: 1.25 2.91 0.68; O 157: -2.23 1.68 1.86; O 115: -0.87 -3.21 0.63; O 82: -3.05 -0.86 1.81; O 156: 2.02 -1.27 -2.83; In 11: -1.98 -0.23 -3.22; O 127: 1.09 1.39 3.38; Ga 42: 3.03 2.22 0.91; Ga 40: -4.83 1.42 -1.47", "about_this_form": ["This form is a minimum in r²SCAN, but not in HSE06. Relaxing it in HSE06 in our DFT code led to another structure, with a move of 0.7 Å. All values here, HSE06's included, are at r²SCAN's structure.", "Its H is bonded as at charge +1, and metals nearby trap the two further electrons. Except in Ga-rich films with no In, such forms nearly always lie over their site's form at +1 in HSE06, even with the Fermi level at the conduction edge.", "The film doesn't go back once this defect is undone, so its changes include a lasting rearrangement."], "atoms": [{"line": "O 1s of atom 141", "is": "a hydroxyl's O", "neighbours_(and_how_many_O_each_metal_has)": "Ga at 1.92 Å (5 O), Zn at 2.03 Å (5 O), In at 2.35 Å (4 O); H at 0.975 Å", "from_the_defect_Å": 0.98, "in_the_perfect_film": "Ga at 1.82 Å (4 O), Zn at 1.87 Å (5 O), In at 2.04 Å (5 O)", "moved_from_there_Å": 0.68, "initial-state_shift_in_r²SCAN_eV": 1.72, "of_which_the_change_from_the_perfect_film_eV": 1.33, "shift_with_the_hole_eV": {"r²SCAN": 2.46, "LAK": 2.59, "HSE06": 2.52}}, {"line": "In 3d of atom 19", "is": "a metal with a share of the trapped electrons", "neighbours": "O at 2.10, 2.18, 2.35 and 2.52 Å; nearest metal Ga at 2.77 Å", "from_the_defect_Å": 2.86, "in_the_perfect_film": "O at 2.02, 2.04, 2.11, 2.16 and 2.45 Å; nearest metal Ga at 3.09 Å", "moved_from_there_Å": 0.46, "s_electrons_gained_in_r²SCAN": 0.15, "initial-state_shift_in_r²SCAN_eV": 0.7, "of_which_the_change_from_the_perfect_film_eV": 0.46, "shift_with_the_hole_eV": {"r²SCAN": 0.18, "LAK": 0.22, "HSE06": 0.17}}, {"line": "Ga 2p of atom 40", "is": "a metal with a share of the trapped electrons", "neighbours": "O at 1.85, 1.85 and 1.97 Å; nearest metal In at 2.77 Å", "from_the_defect_Å": 5.24, "in_the_perfect_film": "O at 1.83, 1.84, 1.84 and 1.90 Å; nearest metal In at 3.19 Å", "moved_from_there_Å": 0.37, "s_electrons_gained_in_r²SCAN": 0.05, "initial-state_shift_in_r²SCAN_eV": 0.34, "of_which_the_change_from_the_perfect_film_eV": 0.49, "shift_with_the_hole_eV": {"r²SCAN": -0.15, "LAK": -0.18, "HSE06": -0.15}}], "other_atoms_within_4_Å": {"columns": "the atom (and its neighbours), its distance from the defect in Å, its initial-state shift in r²SCAN, and the change in that from the perfect film, in eV", "rows": ["O 113 (InGa2Zn) 2.05 0.58 0.07", "Ga 41 (5 O, was 4 O) 2.39 0.43 0.41", "O 98 (In2GaZn) 2.49 0.48 -0.36", "Zn 65 (5 O) 2.59 0.57 0.29", "Ga 52 (4 O) 2.59 0.13 0.00", "Ga 46 (5 O) 2.60 -0.10 -0.24", "O 143 (InGa2, was InGa2Zn) 2.60 0.02 -0.34", "O 169 (Ga3) 2.87 -0.10 -0.53", "In 26 (5 O) 3.14 0.20 -0.01", "O 77 (In2Ga2, was In3Ga) 3.23 -0.07 -0.25", "O 160 (Ga3Zn, was Ga2Zn) 3.24 0.67 0.83", "O 157 (In3Zn, was InGaZn) 3.36 0.04 0.02", "O 115 (In2Ga) 3.39 -0.03 0.02", "O 82 (In3) 3.65 -0.22 -0.25", "O 156 (Ga2Zn) 3.71 -0.33 0.02", "In 11 (5 O) 3.79 0.04 -0.06", "O 127 (In2Zn) 3.81 -0.50 -0.06", "Ga 42 (4 O) 3.86 0.34 0.24"]}, "initial-state_shifts_in_r²SCAN_of_the_cell's_98_O_other_than_a_hydroxyl's": {"mean_change_from_the_perfect_film_of_the_11_within_4_Å_eV": -0.08, "greatest_eV": {"here": 0.77, "at_the_same_sites_in_the_perfect_film": 0.89}, "number_over_+0.8_eV": {"here": 0, "at_the_same_sites_in_the_perfect_film": 2}}, "rough_addition_to_the_shifts_beside_the_defect_if_it_were_alone,_with_no_background_or_free_carriers,_as_a_point_charge_in_the_film's_calculated_static_permittivity_eV": -0.19, "mean_seconds_for_one_hole_on_16_vCPUs,_with_the_last_two_starting_from_r²SCAN's_orbitals": {"the start in PBEsol": 307, "r²SCAN": 484, "LAK": 607, "HSE06": 2938}, "run_times": ["r²SCAN ground state, with core levels and field gradients, in VASP, 2 runs (171 to 172 atoms): 644 to 762 s each on 16 vCPUs (Intel Xeon).", "single points with a core hole in r²SCAN, then LAK, then HSE06, in VASP, 3 runs (172 atoms): 3,896 to 4,820 s each on 16 vCPUs (AMD EPYC).", "LAK ground state, with core levels and field gradients, in VASP (172 atoms): 1,202 s on 16 vCPUs (AMD EPYC).", "HSE06 ground state, with core levels and field gradients, in VASP (172 atoms): 3,784 s on 16 vCPUs (AMD EPYC)."]}